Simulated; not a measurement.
{"formula": "EuGa4", "space_group": "I4/mmm", "property": "electric field gradients and quadrupole couplings", "method": {"name": "r²SCAN", "program": "dft", "known_error": "In our tests on 74 crystals, none a known magnet or with a U, 83 quadrupole couplings lay typically 10% from the measured ones, but small ones can be far off, and in four salts with nearly degenerate d orbitals Fe's Mössbauer splittings were mostly 1.6 to 3 times too large."}, "notes": ["The gradients are for atoms at rest. Vzz is the tensor's principal value of largest size. A coupling is the size of eQVzz/h, for the isotope's tabulated quadrupole moment Q (Stone, IAEA, INDC(NDS)-0833, 2021). A site's number counts its element's sites in the structure's order.", "Spin–orbit coupling is left out, which can move the gradients at and beside Eu. In our tests it moved some heavy elements' by next to nothing, and Bi's in Bi₂Se₃ by over half.", "We haven't compared a gradient at Eu with measurement, so the known error doesn't cover it.", "The gradients are those of the magnetic state, whose order, uneven filling of the orbitals or slight distortion can give a site a gradient or an asymmetry that the structure's symmetry forbids. Where it makes a site's atoms differ, the largest is given. An NQR line leaves out the hyperfine field of that order, which would split it.", "The remaining notes are on the crystal's structure and ground state.", "r²SCAN puts Eu's filled 4f levels too high, which narrows the gap of a compound of divalent Eu or closes it, and its volume can be 5% too small.", "r²SCAN can choose the wrong magnetic order in a metal."], "caution": "Some of these results are doubtful; see the notes after them.", "values": {"sites": {"Eu": {"Vzz_1e21_V_per_m2": 3.27, "asymmetry": 0.0, "isotope": "151Eu", "quadrupole_coupling_size_MHz": 71.4, "highest_NQR_line_MHz": 21.4}, "Ga1": {"Vzz_1e21_V_per_m2": -6.28, "asymmetry": 0.0, "Vzz_axis": "along c", "isotope": "69Ga", "quadrupole_coupling_size_MHz": 26.0, "highest_NQR_line_MHz": 13.0}, "Ga2": {"Vzz_1e21_V_per_m2": -1.54, "asymmetry": 0.0, "Vzz_axis": "along c (towards a neighbouring Ga)", "isotope": "69Ga", "quadrupole_coupling_size_MHz": 6.38, "highest_NQR_line_MHz": 3.19}}}, "structure": {"cell": {"a": 4.377, "c": 10.53}, "sites": [["Eu", "2a", 0, 0, 0], ["Ga", "4d", 0, 0.5, 0.25], ["Ga", "4e", 0, 0, 0.383]], "relaxed_in": "r²SCAN", "starting_structure": "a measured one from the Crystallography Open Database"}, "ground_state": {"method": "r²SCAN", "program": "dft", "energy_above_hull_meV_per_atom": 0, "magnetic_order": "ferromagnetic", "kind_of_order_is_decided_in_this_method": false}, "notes_on_the_results": {"notes": ["By Löwdin's projections, Ga1's p orbital along the axis of Vzz holds 0.77 electrons, and the two across it 0.61 each on average; Ga2's p orbital along the axis of Vzz holds 0.74 electrons, and the two across it 0.74 each on average. These counts move charge from anions to cations, so they compare only between sites with like neighbours, and to about 0.03 electron. In our tests an imbalance of under 0.2 electron followed the gradient poorly.", "At Eu, a coarser mesh of k-points may change the gradient by up to a quarter, or by 0.04 × 10²¹ V/m² where it is small.", "The remaining notes are on the crystal's structure and ground state.", "Learned potentials relaxed some other structures of this formula and put them higher, and DFT didn't calculate them, so one may still be lower.", "The magnetic order is undecided, since the lowest states are too close to rank with confidence."]}, "run_times": {"this_property": ["r²SCAN single point with electric field gradients (5 atoms, 4,000 k-points, spin-polarised): 36 s on 16 vCPUs (AMD EPYC).", "r²SCAN single point with electric field gradients (5 atoms, 1,944 k-points, spin-polarised): 70 s on 4 vCPUs (AMD EPYC).", "r²SCAN single point (5 atoms, 864 k-points, spin-polarised): 43 s on 4 vCPUs (AMD EPYC).", "Together these used 17 vCPU-minutes."]}}